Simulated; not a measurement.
{"material": "amorphous Al₆₄Ti₁₉Si₁₁Zn₆ oxide", "family": "silicate glasses and oxynitrides", "design": {"base": "Al", "second": "Ti", "second_percent": 19, "third": "Zn", "third_percent": 6, "fourth": "Si", "fourth_percent": 11, "nitrogen": 0}, "nominal_atomic_percent": {"Al": 24.43, "O": 61.83, "Si": 4.2, "Ti": 7.25, "Zn": 2.29}, "method": "One cell of this glass, which learned potentials quenched from the melt and DFT then relaxed. One cell's values scatter about the glass's. Springs kept the hot anions from pairing. So fast a quench leaves more disorder than a real glass has, and the composition may really crystallise or unmix. VASP then calculated the cells in r²SCAN+rVV10 at one k-point, without spin. A cell counts as relaxed if no force is over 0.15 eV/Å. A learned potential proposes how the ions follow a strain or a field, and directions in which it slides are pinned. That can leave one cell's modulus a fifth too high. The moduli are Voigt's averages, an upper bound. Neighbours are counted within 1.32 times the cation's usual distance to its three nearest anions, and their means are over the cations. The mean bond length averages each kind of bond's median. The formation energy is from the elements' crystals and molecules, whose runs had their own cutoff and k-meshes, with no correction. The electrons' responses are plain r²SCAN's. The spectrum is of independent electrons on a finer mesh, with the empty bands raised by HSE06's shift. Tauc's line is fitted where α is 30,000 to 200,000 per cm, and no gap is given where it ends well below the cells' lowest transitions. The index is at 633 nm, from ε∞ in a finite field, with that spectrum's dispersion.", "check_against_measurements": {"summary": "Against measurements on dense films and bulk glasses of oxides and oxynitrides, this method's mean error, and its root-mean-square error in a change, were: density 1% low and 5% (45 cases); Young's modulus 18% low and 21% (29 cases); index 1% high and 3% (34 cases); dielectric constant κ 3% low and 37% (76 cases); Tauc gap 13% low and 23% (31 cases, and 1 with no value). Over amorphous materials of all sorts, they were 1% high and 2% for 50 bond lengths, and 1% high and 13% for 53 coordination numbers. No formation energy or thermal conductivity was compared.", "properties": {"density": {"bar": "met", "least_change_taken_as_resolved": "12%"}, "Young's modulus": {"bar": "missed, with an error in a change of 21% (23% among films), against a bar of 11% and 64% for predicting no change", "least_change_taken_as_resolved": "26%"}, "refractive index": {"bar": "missed, with an error in a change of 4.1% among films, against a bar of 3.5% and 19% for predicting no change", "least_change_taken_as_resolved": "7%"}, "dielectric constant κ": {"bar": "missed, with an error in a change of 37% (45% among films), against a bar of 15% and 90% for predicting no change", "least_change_taken_as_resolved": "45%"}, "Tauc gap": {"bar": "missed, with an error in a change of 23%, against a bar of 9% and 39% for predicting no change", "least_change_taken_as_resolved": "26%"}, "mean bond length": {"bar": "missed, with an error in a change of 2.7% among films, against a bar of 2% and 22% for predicting no change", "least_change_taken_as_resolved": "4%"}, "mean coordination number": {"bar": "missed, with an error in a change of 13% (15% among films), against a bar of 10% and 69% for predicting no change", "least_change_taken_as_resolved": "17%"}}}, "atoms_in_the_cell": {"Al": 24, "O": 62, "Si": 5, "Ti": 7, "Zn": 2}, "density_g_per_cm3": 3.197, "youngs_modulus_gpa": 117.087, "mean_coordination": 4.658, "mean_bond_length_angstrom": 1.836, "formation_energy_ev_per_atom": -3.112, "bulk_modulus_gpa": 98.617, "shear_modulus_gpa": 44.96, "failures": [], "structure_from_the_learned_potential": {"cubic_cell_side_angstrom": 10.534, "positions_angstrom": {"Al": [[0.177, 9.956, 3.604], [4.236, 1.433, 7.143], [3.097, 7.07, 8.999], [10.29, 0.472, 6.453], [6.218, 5.982, 6.396], [2.687, 0.013, 2.32], [8.803, 1.893, 3.874], [1.757, 9.146, 0.358], [0.521, 5.661, 8.32], [1.519, 3.035, 7.51], [10.009, 5.039, 3.28], [2.315, 0.607, 5.539], [8.031, 8.876, 2.536], [0.843, 5.391, 5.52], [3.964, 4.666, 8.557], [5.975, 0.795, 2.439], [9.949, 0.386, 1.0], [6.562, 3.185, 7.968], [3.838, 3.949, 5.824], [7.009, 1.191, 5.697], [7.155, 9.278, 0.056], [4.334, 5.89, 1.088], [2.033, 7.471, 3.283], [4.098, 2.328, 3.591]], "O": [[5.729, 7.671, 5.826], [5.84, 2.1, 6.719], [7.315, 4.467, 7.063], [5.369, 1.215, 0.561], [0.904, 6.91, 6.471], [6.781, 5.346, 4.796], [1.151, 1.641, 6.491], [9.485, 0.529, 8.019], [6.986, 4.033, 1.066], [1.134, 9.74, 6.386], [7.99, 8.559, 9.122], [3.575, 2.076, 5.312], [7.621, 5.962, 9.669], [4.755, 5.124, 6.931], [9.504, 1.612, 2.276], [4.694, 4.03, 4.199], [7.87, 8.369, 4.175], [4.247, 0.579, 3.003], [9.62, 9.601, 2.264], [1.49, 2.8, 9.222], [0.276, 9.857, 10.32], [3.15, 6.415, 2.254], [1.203, 0.838, 1.576], [10.222, 4.686, 9.531], [8.984, 5.647, 2.041], [1.922, 7.762, 9.966], [7.746, 7.839, 1.097], [0.985, 5.943, 3.577], [8.409, 2.334, 5.746], [2.339, 5.517, 8.495], [2.421, 4.716, 5.237], [7.072, 1.031, 3.938], [9.759, 0.472, 4.74], [9.564, 5.392, 5.029], [8.35, 0.168, 10.45], [4.168, 4.124, 0.977], [9.836, 2.041, 10.235], [3.067, 7.966, 4.663], [3.337, 3.161, 7.452], [5.92, 5.979, 2.033], [7.564, 2.187, 8.899], [0.48, 4.39, 7.004], [2.583, 2.87, 2.892], [7.579, 6.927, 7.163], [0.685, 3.713, 1.153], [10.428, 3.351, 3.804], [7.016, 10.138, 6.374], [9.439, 8.777, 6.485], [5.33, 3.632, 9.152], [1.884, 8.893, 2.162], [1.755, 0.29, 3.911], [7.885, 3.567, 3.639], [9.888, 7.018, 8.559], [0.447, 8.347, 4.303], [3.24, 10.21, 0.502], [5.538, 9.403, 9.952], [3.589, 7.924, 7.591], [4.358, 6.144, 9.846], [3.794, 10.412, 6.258], [5.611, 2.604, 2.551], [6.801, 9.924, 1.84], [4.159, 0.853, 8.772]], "Si": [[0.385, 8.332, 5.931], [4.559, 0.119, 10.128], [8.257, 7.03, 8.651], [8.758, 1.249, 9.287], [0.309, 3.367, 10.136]], "Ti": [[4.071, 8.514, 6.03], [0.822, 2.472, 2.439], [6.269, 4.38, 3.15], [8.213, 4.231, 5.443], [7.606, 5.953, 0.978], [5.537, 3.13, 0.487], [7.562, 8.529, 5.897]], "Zn": [[9.918, 9.064, 8.867], [2.688, 4.796, 3.246]]}}, "structure_relaxed_by_dft": {"cubic_cell_side_angstrom": 10.527, "positions_angstrom": {"Al": [[0.201, 9.953, 3.567], [4.234, 1.439, 7.136], [3.1, 7.074, 8.992], [10.275, 0.498, 6.431], [6.222, 5.974, 6.377], [2.698, 0.019, 2.33], [8.791, 1.875, 3.868], [1.742, 9.166, 0.358], [0.522, 5.66, 8.324], [1.525, 3.037, 7.503], [10.012, 5.045, 3.28], [2.313, 0.592, 5.549], [8.03, 8.85, 2.529], [0.844, 5.395, 5.528], [3.97, 4.674, 8.542], [5.98, 0.789, 2.44], [9.92, 0.388, 0.992], [6.556, 3.2, 7.966], [3.84, 3.947, 5.822], [6.994, 1.188, 5.701], [7.145, 9.268, 0.053], [4.332, 5.9, 1.086], [2.023, 7.473, 3.28], [4.105, 2.322, 3.599]], "O": [[5.732, 7.66, 5.799], [5.84, 2.11, 6.717], [7.318, 4.461, 7.042], [5.376, 1.211, 0.57], [0.9, 6.915, 6.472], [6.794, 5.347, 4.78], [1.154, 1.65, 6.482], [9.472, 0.538, 7.995], [6.974, 4.027, 1.074], [1.124, 9.75, 6.375], [7.971, 8.553, 9.108], [3.587, 2.063, 5.321], [7.591, 5.942, 9.653], [4.76, 5.121, 6.918], [9.482, 1.619, 2.264], [4.694, 4.029, 4.202], [7.88, 8.348, 4.17], [4.257, 0.574, 3.006], [9.61, 9.587, 2.249], [1.494, 2.794, 9.215], [0.262, 9.867, 10.299], [3.145, 6.422, 2.252], [1.173, 0.812, 1.614], [10.219, 4.68, 9.539], [8.954, 5.627, 2.063], [1.932, 7.796, 9.941], [7.736, 7.825, 1.084], [0.988, 5.944, 3.582], [8.413, 2.312, 5.747], [2.34, 5.519, 8.5], [2.412, 4.699, 5.238], [7.067, 1.025, 3.943], [9.774, 0.476, 4.707], [9.557, 5.395, 5.027], [8.327, 0.169, 10.431], [4.169, 4.13, 0.998], [9.831, 2.03, 10.228], [3.065, 7.97, 4.656], [3.339, 3.169, 7.45], [5.911, 5.985, 2.028], [7.561, 2.204, 8.893], [0.477, 4.389, 7.008], [2.581, 2.853, 2.901], [7.57, 6.92, 7.152], [0.703, 3.688, 1.166], [10.398, 3.347, 3.812], [6.976, 10.123, 6.361], [9.425, 8.774, 6.483], [5.327, 3.648, 9.152], [1.882, 8.89, 2.157], [1.781, 0.273, 3.919], [7.871, 3.539, 3.646], [9.875, 7.004, 8.557], [0.454, 8.35, 4.291], [3.224, 10.234, 0.508], [5.515, 9.384, 9.964], [3.595, 7.889, 7.56], [4.361, 6.144, 9.837], [3.791, 10.395, 6.275], [5.614, 2.6, 2.56], [6.809, 9.913, 1.839], [4.166, 0.867, 8.77]], "Si": [[0.381, 8.336, 5.922], [4.551, 0.127, 10.127], [8.24, 7.018, 8.646], [8.747, 1.251, 9.27], [0.314, 3.355, 10.141]], "Ti": [[4.082, 8.508, 6.013], [0.811, 2.457, 2.468], [6.275, 4.377, 3.153], [8.218, 4.212, 5.432], [7.592, 5.94, 0.974], [5.524, 3.129, 0.483], [7.555, 8.52, 5.891]], "Zn": [[9.916, 9.057, 8.833], [2.714, 4.79, 3.246]]}}, "run_times": ["melt and quench on the learned potential PET-MAD-S 1.6 (with VASP's single points, to correct its pressure), 6 runs (97 to 100 atoms): 6,785 to 7,317 s each on 4 vCPUs (AMD EPYC, Intel Xeon).", "r²SCAN+rVV10 relaxation in VASP, 6 runs (97 to 100 atoms): 503 to 920 s each on 16 vCPUs (AMD EPYC, Intel Xeon).", "r²SCAN response to a field in VASP, 4 runs (97 to 100 atoms): 814 to 1,501 s each on 16 vCPUs (AMD EPYC, Intel Xeon).", "r²SCAN+rVV10 force constants in VASP, 4 runs (97 to 100 atoms): 761 to 1,165 s each on 16 vCPUs (AMD EPYC, Intel Xeon).", "r²SCAN+rVV10 elastic constants in VASP, 6 runs (97 to 100 atoms): 1,253 to 1,885 s each on 16 vCPUs (AMD EPYC, Intel Xeon).", "HSE06 levels in VASP, 4 runs (97 to 100 atoms): 130 to 229 s each on 16 vCPUs (AMD EPYC, Intel Xeon).", "r²SCAN optical spectrum in VASP, 4 runs (97 to 100 atoms): 335 to 589 s each on 16 vCPUs (AMD EPYC, Intel Xeon)."]}